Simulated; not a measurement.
{"formula": "Ca4Pt4Ge3", "space_group": "C2/c", "property": "electric field gradients and quadrupole couplings", "method": {"name": "r²SCAN", "program": "dft", "known_error": "These runs use's own PAW data, which differ from the ground state's."}, "notes": ["The gradients are for atoms at rest. Vzz is the tensor's principal value of largest size. A coupling is the size of eQVzz/h, for the isotope's tabulated quadrupole moment Q (Stone, IAEA, INDC(NDS)-0833, 2021). A site's number counts its element's sites in the structure's order.", "Spin–orbit coupling is left out, which can move the gradients at and beside Pt. In our tests it moved some heavy elements' by next to nothing, and Bi's in Bi₂Se₃ by over half."], "caution": "Some of these results are doubtful; see the notes after them.", "structure": {"cell": {"a": 21.157, "b": 5.709, "c": 7.966, "beta": 110.35}, "sites": [["Ca", "8f", 0.0679, 0.139, 0.1758], ["Ca", "8f", 0.1703, 0.3783, 0.9088], ["Pt", "8f", 0.0615, 0.357, 0.5268], ["Pt", "8f", 0.2192, 0.1392, 0.3237], ["Ge", "4e", 0, 0.617, 0.25], ["Ge", "8f", 0.1709, 0.1332, 0.5707]], "relaxed_in": "r²SCAN", "starting_structure": "a guess, made by putting other elements into another crystal's structure, and relaxing or resizing it with learned potentials"}, "values": {"sites": {"Ca1": {"Vzz_1e21_V_per_m2": -2.92, "asymmetry": 0.97, "isotope": "43Ca", "quadrupole_coupling_size_MHz": 2.88, "highest_NQR_line_MHz": 0.556}, "Ca2": {"Vzz_1e21_V_per_m2": -1.96, "asymmetry": 0.29, "isotope": "43Ca", "quadrupole_coupling_size_MHz": 1.93, "highest_NQR_line_MHz": 0.41}, "Pt1": {"Vzz_1e21_V_per_m2": 35.5, "asymmetry": 0.08, "Vzz_axis": "at 88° to its shortest bond (to Ge)"}, "Pt2": {"Vzz_1e21_V_per_m2": 28.1, "asymmetry": 0.34, "Vzz_axis": "at 81° to its shortest bond (to Ge)"}, "Ge1": {"Vzz_1e21_V_per_m2": -5.08, "asymmetry": 0.47, "isotope": "73Ge", "quadrupole_coupling_size_MHz": 24.1, "highest_NQR_line_MHz": 3.94}, "Ge2": {"Vzz_1e21_V_per_m2": 3.35, "asymmetry": 0.88, "isotope": "73Ge", "quadrupole_coupling_size_MHz": 15.9, "highest_NQR_line_MHz": 2.47}}}, "ground_state": {"method": "r²SCAN", "program": "dft", "energy_above_hull_meV_per_atom": 0, "magnetic_order": "none"}, "notes_on_the_results": {"notes": ["By Löwdin's projections in the DFT code, Pt1's d orbitals hold 9.07 electrons, and dxy + dx²−y² − (dxz + dyz)/2 − dz² is −0.16, with z along the axis of Vzz; Pt2's d orbitals hold 9.06 electrons, and dxy + dx²−y² − (dxz + dyz)/2 − dz² is −0.22, with z along the axis of Vzz. These counts move charge from anions to cations, so they compare only between sites with like neighbours, and to about 0.03 electron. A positive imbalance makes Vzz more positive, but uneven p orbitals, which aren't counted, often outweigh it.", "The gradient at Pt1 and Pt2 is what is left of large parts that cancel.", "At Ca1, Ca2, Ge1 and Ge2, a coarser mesh of k-points may change the gradient by up to a quarter, or by 0.04 × 10²¹ V/m² where it is small.", "We haven't compared a gradient at Pt1 and Pt2 with measurement, so the known error doesn't cover it.", "Where the asymmetry is near 1, Vzz's sign and axis say little."]}, "run_times": {"this_property": ["r²SCAN single point with electric field gradients (22 atoms, 450 k-points): 2.6 min on 16 vCPUs (Intel Xeon).", "r²SCAN single point with electric field gradients on a coarser k-mesh as a check (22 atoms, 200 k-points): 4.4 min on 4 vCPUs (Intel Xeon).", "r²SCAN single point (22 atoms, 200 k-points): 66 s on 16 vCPUs (Intel Xeon).", "Together these used 77 vCPU-minutes."]}}